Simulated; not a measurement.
{"formula": "Sc6SnAs2Se3", "space_group": "C2/m", "property": "relaxed structure and formation energy", "method": {"name": "r²SCAN", "program": "dft", "known_error": "On compounds other than oxides and halides in our tests, it missed measured formation enthalpies by 0.06 eV per atom and volumes by 1.6% on average. Its competing phases and elements may have used any of our builds. Put on one zero, their energies agreed within 0.13 meV per atom in nine of ten, but about one magnetic run in fifty ended in another state."}, "notes": ["A learned potential took the relaxation's first steps, and DFT finished it. No distortion of lower symmetry was looked for, except any that an order of spins or orbitals brings, so the crystal may be unstable against one.", "The values with spin–orbit coupling rest on a further run, with no atom moved. All the others leave it out.", "The hull is built from a list of measured and predicted phases of these elements, in the same method. Most of those were relaxed by a learned potential and then loosely by DFT, which in a few left the potential's cell as it was.", "In our tests the cohesive energies of 22 transition metals missed by 0.4 eV per atom on average, and a compound carries its elements' errors in proportion.", "The states at the Fermi level are averaged over about 0.1 eV.", "A label such as Sc1 counts that element's sites, in the structure's order.", "Our list of phases has no other structure of this formula, so none was compared."], "structure": {"cell": {"a": 17.133, "b": 3.902, "c": 7.888, "beta": 103.53}, "sites": [["Sc", "4i", 0.1696, 0, 0.0956], ["Sc", "4i", 0.1717, 0, 0.576], ["Sc", "4i", 0.4968, 0, 0.7408], ["Sn", "2a", 0, 0, 0], ["As", "4i", 0.3329, 0, 0.6652], ["Se", "2c", 0, 0, 0.5], ["Se", "4i", 0.3337, 0, 0.1685]], "relaxed_in": "r²SCAN", "before_relaxation": {"source": "a calculated one from the Alexandria database", "space_group": "C2/m", "cell": {"a": 17.156, "b": 3.904, "c": 7.916, "beta": 103.49}, "sites": [["Sc", "4i", 0.1708, 0, 0.0963], ["Sc", "4i", 0.1717, 0, 0.5763], ["Sc", "4i", 0.4969, 0, 0.7385], ["Sn", "2a", 0, 0, 0], ["As", "4i", 0.3331, 0, 0.6654], ["Se", "2c", 0, 0, 0.5], ["Se", "4i", 0.3344, 0, 0.1682]]}}, "values": {"formation_energy_eV_per_atom": -1.571, "energy_above_hull_meV_per_atom": 37, "cohesive_energy_eV_per_atom": 4.97, "band_gap_eV": 0.0, "states_at_fermi_level_per_eV_per_atom": 0.37, "unenhanced_sommerfeld_coefficient_mJ_per_K2_per_mol_of_atoms": 0.88, "density_g_per_cm3": 5.02, "volume_Å3_per_atom": 21.36, "magnetic_order": "none", "formation_energy_with_spin_orbit_eV_per_atom": -1.572, "band_gap_with_spin_orbit_eV": 0.0, "states_at_fermi_level_with_spin_orbit_per_eV_per_atom": 0.37, "dimensions_of_bonding": 3, "is_polar": false, "nearest_neighbours_Å": {"Sc–As": 2.69, "Sc–Se": 2.73, "Sc–Sn": 2.82}, "neighbours": {"Sc1": "2 As at 2.72 Å, 3 Se (1 at 2.73 and 2 at 2.84 Å) and 1 Sn at 2.83 Å", "Sc2": "3 As (1 at 2.69 and 2 at 2.71 Å) and 3 Se (2 at 2.82 and 1 at 2.86 Å) [ScAs₃Se₃ octahedron]", "Sc3": "1 As at 2.73 Å, 3 Se (2 at 2.73 and 1 at 2.82 Å) and 2 Sn at 2.82 Å [ScAsSe₃, with angles of 89, 91, 92 and 178°]", "Sn": "6 Sc (4 at 2.82 and 2 at 2.83 Å) [octahedron]", "As": "6 Sc at 2.69 to 2.73 Å", "Se1": "6 Sc (4 at 2.73 and 2 at 2.86 Å)", "Se2": "6 Sc (1 at 2.73, 3 at 2.82 and 2 at 2.84 Å)"}, "shortest_distances_of_other_pairs_Å": {"Sc–Sc": 3.73, "Sn–Sn": 3.9}, "lowest_mixture_of_other_formulas": [{"formula": "Sc2AsSe", "space_group": "P6_3/mmc", "share_of_atoms": 0.667, "formation_energy_eV_per_atom": -1.767, "structure_is_from": "Alexandria"}, {"formula": "Sc5Se6", "space_group": "C2/m", "share_of_atoms": 0.131, "formation_energy_eV_per_atom": -1.941, "structure_is_from": "Alexandria"}, {"formula": "Sc5Sn3Se", "space_group": "P6_3/mcm", "share_of_atoms": 0.107, "formation_energy_eV_per_atom": -1.023, "structure_is_by_analogy": true}, {"formula": "ScSn", "space_group": "I4_1/amd", "share_of_atoms": 0.095, "formation_energy_eV_per_atom": -0.695, "structure_is_by_analogy": true}], "energy_above_that_mixture_meV_per_atom": 37}, "notes_on_the_results": {"notes": ["Through its 2 As and 3 Se, Sc1 shares edges with 8 Sc, and corners with 9 Sc (Sc–As/Se–Sc 92 to 178°). Through its 3 As and 3 Se, Sc2 shares edges with 12 Sc, and corners with 6 Sc (Sc–As/Se–Sc 177 to 180°). Through its 1 As and 3 Se, Sc3 shares edges with 5 Sc, and corners with 10 Sc (Sc–Se/As–Sc 91 to 180°). That count leaves out Sn.", "The formation energy is relative to hcp Sc (ferromagnetic in r²SCAN, unlike the real metal; the moments lower that metal by about 40 meV per Sc atom), grey Sn, black As (not its usual form) and trigonal Se.", "No lower state came from starting with parallel spins."]}, "run_times": {"relaxation_and_ground_state": ["The learned potential PET-MAD, first guess at the structure, which DFT may not use (12 atoms): 8 s on 4 vCPUs (Intel Xeon).", "r²SCAN single point, 2 runs (12 atoms): 12 s (135 k-points, light settings) and 14 s (36 k-points, spin-polarised) on 4 vCPUs (AMD EPYC).", "r²SCAN single point, 3 runs (12 atoms): from 9 s (135 k-points, spin-polarised, light settings) to 16 s (405 k-points) on 16 vCPUs (AMD EPYC), summing to 35 s.", "r²SCAN relaxation (12 atoms, 160 k-points, 4 steps): 12 s on 16 vCPUs (AMD EPYC).", "r²SCAN single point with band energies (12 atoms, 200 k-points, bands at 282 k-points): 20 s on 16 vCPUs (AMD EPYC).", "r²SCAN single point with density of states (12 atoms, 80 k-points, 640-point k-mesh for the density of states): 22 s on 16 vCPUs (AMD EPYC).", "r²SCAN+SOC single point with density of states (12 atoms, 80 k-points, 640-point k-mesh for the density of states): 45 s on 16 vCPUs (AMD EPYC).", "Together these used 38 vCPU-minutes."]}}